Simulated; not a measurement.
{"formula": "CeSn3", "space_group": "Pm-3m", "property": "the elastic constants, and the bulk, shear and Young's moduli", "method": {"name": "small strains, starting from the crystal as relaxed in LAK", "program": "VASP 6.6.1", "run_in": "LAK", "as_run": ["VASP strained the relaxed crystal, in LAK."], "in_general": "The cell is strained slightly along each independent direction, its atoms are relaxed, and the elastic constants are read from the stresses, in the ground state's own method and magnetic order. The moduli are Hill's means for a dense polycrystal at 0 K. They say how a perfect crystal gives at first, and nothing of when it yields or breaks. Our DFT code, VASP or ABINIT gives the forces and stresses, and our own scripts fit the constants to them. Outside our DFT code they also relax the atoms, and they correct VASP's stress for its cutoff."}, "notes": ["VASP strained the relaxed crystal, in LAK."], "caution": "Some of these results are doubtful; see the notes after them.", "values": {"bulk_modulus_in_GPa": null, "shear_modulus_in_GPa": null, "Young's_modulus_in_GPa": null}, "structure": {"cell": {"a": 4.833}, "sites": [["Ce", "1a", 0, 0, 0], ["Sn", "3c", 0, 0.5, 0.5]], "relaxed_in": "LAK", "starting_structure": "a measured one from the Crystallography Open Database"}, "notes_on_the_results": {"notes": ["Stiffness: no reliable result. The energy jumps in a strained cell, as it does where the electrons end in another state, so the stresses give no reliable elastic constants.", "A linear fit to the stresses all the same gives, in GPa, C₁₁ = 72.0, C₁₂ = 45.0, C₄₄ = 32.1 (atoms relaxed under strains of about 2%, averaged over magnetic domains). Hill's mean of those gives a bulk modulus of 54.0 GPa and a shear modulus of 22.7 GPa. These numbers may be far off, and don't count as results."]}, "run_times": {"this_calculation": ["The learned potential PET-OMat, finite-difference Hessian to precondition DFT's relaxation, 5 runs (8 atoms): 1 s each on 4 vCPUs (AMD EPYC), summing to 5 s.", "VASP, LAK relaxation in a fixed cell for the elastic constants, 5 runs (8 atoms, 1,372 k-points, spin-polarised, 1 step): 12 to 69 min each on 32 vCPUs, summing to 3.5 h.", "Together these used 112 vCPU-hours."]}}